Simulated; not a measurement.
{"formula": "Au5ZnSn", "space_group": "P4/mmm", "property": "Bader charges", "method": {"name": "r²SCAN, with Bader's analysis of the density", "program": "our DFT code", "known_error": "In our tests on over 100 crystals, our DFT code's and VASP's mean charges of an element differed by 0.01 e in the median, and by about 0.3 e at most, in perchlorates, where our DFT code's match a calculation with all the electrons."}, "notes": ["Sites are numbered by element in the order of the structure's list, and are given only where an element's atoms differ by 0.05 e or more.", "A Bader charge is not an oxidation state: in a salt it's usually smaller, and in an alloy it also counts how the atoms share the space.", "Our own script averages the atoms' charges, and gives any maximum of the density on a bond between two like atoms of a non-metal or metalloid to those atoms.", "Electrons between the atoms, as in an electride, count as an atom's unless the density has a maximum there.", "The values leave out spin–orbit coupling."], "values": {"mean_charges_e": {"Au": -0.28, "Zn": 0.64, "Sn": 0.79}, "charges_of_unlike_sites_e": {"Au1": -0.23, "Au2": -0.3}, "mean_basin_volumes_Å3": {"Au": 20.6, "Zn": 10.7, "Sn": 17.5}}, "structure": {"cell": {"a": 4.292, "c": 7.125}, "sites": [["Au", "1a", 0, 0, 0], ["Au", "4i", 0, 0.5, 0.2918], ["Zn", "1d", 0.5, 0.5, 0.5], ["Sn", "1c", 0.5, 0.5, 0]], "relaxed_in": "r²SCAN", "starting_structure": "a calculated one from the Alexandria database"}, "ground_state": {"method": "r²SCAN", "program": "our DFT code", "energy_above_hull_meV_per_atom": 109, "magnetic_order": "none"}, "run_times": {"this_property": ["Our DFT code, r²SCAN single point with Bader charges (7 atoms, 640 k-points): 13 s on 4 vCPUs (AMD EPYC)."]}}